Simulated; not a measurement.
{"formula": "Dy2CuB8O16", "space_group": "P2_1/c", "property": "refractive index and optical absorption", "method": {"name": "r²SCAN by independent particles, moved to HSE06's gap, without excitons, local fields, phonons or spin–orbit coupling", "program": "our DFT code", "known_error": "We have no test on magnets or with 4f electrons held in the core, and in our tests on 54 other crystals with direct gaps over 1.2 eV, it missed the refractive index measured below the gap by 3% on average."}, "notes": ["The onsets share the error of HSE06's gap. In our tests on nine magnetic oxides of copper, HSE06's gap was always wider than the measured one, by 1.4 eV on average.", "Coordinates of k are in the reciprocal axes of the conventional cell.", "The remaining notes are on the crystal's structure and ground state.", "Dy is calculated as trivalent, with its 4f electrons held in the core, so their moment and levels are left out. Its PAW file is pslibrary's, regenerated with an added f projector that was set by agreement with VASP.", "r²SCAN can choose the wrong magnetic order, or give one to a crystal that really has none."], "caution": "Some of these results are doubtful; see the notes after them.", "values": {"refractive_index_at_long_wavelengths": 1.66, "electronic_permittivity": 2.76, "refractive_index_at_589_nm": 1.67, "refractive_index_at_589_nm_by_polarisation": {"along c": 1.62, "along a": 1.7, "along b": 1.7}, "birefringence_at_long_wavelengths": 0.072, "birefringence_at_589_nm": 0.077, "abbe_number": 81, "onset_of_direct_absorption_at_1_per_μm_eV": 5.88, "onset_above_band_gap_eV": 1.3, "onset_of_direct_absorption_at_10_per_μm_eV": 6.35, "direct_absorption_at_589_nm_per_μm": 0, "efficiency_of_an_ideal_solar_cell_0.5_μm_thick_by_direct_absorption_percent": 0.0}, "structure": {"cell": {"a": 10.203, "b": 8.424, "c": 6.149, "beta": 90.28}, "sites": [["Dy", "4e", 0.3179, 0.0057, 0.0042], ["Cu", "2a", 0, 0, 0], ["B", "4e", 0.1187, 0.1915, 0.3835], ["B", "4e", 0.126, 0.6938, 0.1208], ["B", "4e", 0.3061, 0.0031, 0.505], ["B", "4e", 0.5, 0.6825, 0.8855], ["O", "4e", 0.0039, 0.6252, 0.1494], ["O", "4e", 0.1366, 0.156, 0.9383], ["O", "4e", 0.1416, 0.6537, 0.5652], ["O", "4e", 0.2254, 0.0922, 0.3508], ["O", "4e", 0.2339, 0.5962, 0.157], ["O", "4e", 0.3794, 0.1098, 0.6526], ["O", "4e", 0.3894, 0.5887, 0.8563], ["O", "4e", 0.4938, 0.6628, 0.4365]], "relaxed_in": "r²SCAN", "starting_structure": "a measured one from the Crystallography Open Database"}, "ground_state": {"method": "r²SCAN", "program": "our DFT code", "energy_above_hull_meV_per_atom": 23, "magnetic_order_without_4f_moments": "ferromagnetic", "kind_of_order_is_decided_in_this_method": false}, "notes_on_the_results": {"notes": ["Every transition is moved up by 2.86 eV, which makes the least direct gap 4.69 eV, as in HSE06. The band gap in HSE06 is 4.58 eV, and without a phonon or the flip of a spin nothing is absorbed between the two.", "The transition across r²SCAN's least direct gap, at the zone-boundary point k = (0.5, 0, 0), is forbidden or nearly so: its Kane energy 2|p|²/m is under 0.01 eV. No transition at that point up to 3.0 eV higher has a mean Kane energy of 1 eV.", "Direct absorption that is under 1 per μm, but can still matter in a thick piece, begins at the least direct gap of 4.69 eV.", "Some polarisation reaches 1 per μm at 5.85 eV, and at 5.98 eV all of them do, a spread of 0.13 eV. The first polarisation lies along b and the last nearly perpendicular to the bc plane, 90° apart.", "Up to 12 eV, the mean ε₂, smoothed by 0.1 eV, has a peak of 0.91 at 6.5 eV.", "The shift exceeds the gap that it corrects, so the strength of the absorption near the edge is uncertain. Where that absorption is strong, the index is uncertain too, even at long wavelengths. In a magnet one shift for all transitions is crude, and those within an ion's own shell, which colour many such crystals, are missing. The 4f electrons of Dy are held in the core, so every transition from or to them is missing, and the real crystal can absorb light below these onsets.", "The remaining notes are on the crystal's structure and ground state.", "The magnetic order is undecided, since the lowest states are too close to rank with confidence.", "The gap depends on the order: in r²SCAN and on the same k-points, another state, with opposed spins and no net moment, has a gap that is 0.08 eV wider.", "Without a U, the gap in r²SCAN of a compound with moments on an open d shell can be several times too narrow."]}, "run_times": {"this_property": ["Our DFT code, HSE06 single point with band energies (54 atoms, 18 k-points, bands at 6 k-points, spin-polarised): 13 min on 32 vCPUs (Intel Xeon).", "Our DFT code, r²SCAN single point with independent-particle optics (54 atoms, 72 k-points, 311 bands, k·p interpolation between the k-points, spin-polarised): 3.0 min on 16 vCPUs (AMD EPYC).", "Our DFT code, r²SCAN single point with independent-particle optics (54 atoms, 72 k-points, 1 k-point for the optics, 90 empty bands, spin-polarised): 2.1 min on 16 vCPUs (AMD EPYC).", "Together these used 8.2 vCPU-hours."]}}